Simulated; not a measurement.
{"formula": "Ti3W", "space_group": "Fm-3m", "property": "a calculation that gave no result", "of": {"calculation": "a search for hops in a learned potential", "settings": {"ion": "Ti", "by": "interstitial"}}, "method": {"name": "a search for hops in a learned potential, for the crystal as relaxed in r²SCAN", "program": "UPET 0.3.1, and the DFT code"}, "notes": ["The remaining notes are on the crystal's structure and ground state.", "r²SCAN can give a metal moments that are too large, or that the real one lacks, and can choose the wrong order."], "structure": {"cell": {"a": 6.418}, "sites": [["Ti", "4a", 0, 0, 0], ["Ti", "8c", 0.25, 0.25, 0.25], ["W", "4b", 0.5, 0.5, 0.5]], "relaxed_in": "r²SCAN", "starting_structure": "an ordered model of a disordered alloy, made by putting other elements into a structure from the Materials Project or the Crystallography Open Database and relaxing it with the learned potential PET-OMat"}, "ground_state": {"method": "r²SCAN", "program": "dft", "energy_above_hull_meV_per_atom": 81, "magnetic_order": "ferromagnetic"}, "notes_on_the_results": {"notes": ["No barrier is given for interstitial Ti, since the search in the learned potential failed to reach the saddle of a hop that may decide the barrier. So DFT had no sound path to calculate. The search ran in the learned potential PET-OMat, in a supercell of 64 atoms that repeats every 11.1 Å, with the crystal's lattice held. The interstitial and its saddles were then relaxed again in a cell of 256 atoms (18.1 Å), whose energies are given. In PET-OMat the perfect supercell is slightly unstable: relaxed from small random shifts, its atoms end up to 0.20 Å from their sites, and its energy falls by 4.8 meV per atom, or 0.31 eV in all. The hops are those of the distorted supercell, with one of each kind standing for the rest. The interstitial can rest in several forms. Form A is a pair of Ti atoms 2.21 Å apart that share one Ti2 site. Form B, which is 0.04 eV higher, is a pair of Ti atoms 2.08 Å apart that share one Ti1 site. Energies are counted from the interstitial's lowest form. The interstitial's lowest hops are one from form B to form B, in which the interstitial only turns in place, 2 atoms moving by 1.29 and 1.24 Å, with its saddle at 0.16 eV; one from form A to form A, in which the interstitial only turns in place, 2 atoms moving by 1.25 and 0.83 Å, at 0.20 eV in the smaller cell; one from form B to form B, in which the interstitial only turns in place, 2 atoms moving by 1.24 and 0.88 Å, at 0.21 eV in the smaller cell; one from form A to form B, in which 3 atoms move together, by 1.36, 1.07 and 1.01 Å, at 0.27 eV in the smaller cell. A saddle that is given only for the smaller cell couldn't be followed into the larger. Of 12 candidate hops, 4 were followed to a saddle. As the potential relaxes them, without DFT, the hops that it followed to a saddle cross the crystal in all three directions at 0.27 eV, which is at best an upper limit. That figure doesn't count as a value. Halfway along, and roughly relaxed by the potential in the smaller cell, one hop whose saddle wasn't reached lies at 0.28 eV. The search broke down there, so that is no result. Every barrier, place, length and energy here, but the perfect crystal's, comes from structures that the learned potential relaxed and DFT didn't. Fixed settings of the search for hops, unless a run says otherwise: BFGS relaxes the defect's forms to 0.015 eV/Å or for 150 steps, whichever comes first. A band starts with 5 to 9 images between its ends, and has springs of 1 eV/Å² and the improved tangent. FIRE moves it to 0.3 eV/Å or for 25 steps, and then, with its top image climbing and looser limits for the others, to 0.04 eV/Å or for 80 steps. A band that passes a resting place is split there. A top image that hasn't settled is then moved on its own, by BFGS. A hop is given up if its ends relax to other places, if over 0.12 eV/Å is left on its top image, or if an atom jumps over 2.2 Å between images. In a larger cell BFGS relaxes each form and saddle to 0.01 eV/Å or for 110 steps, with a saddle kept from moving along its band. Any band still running 120 minutes into the search is stopped, and so is any relaxation at 180 minutes. Within one search, any second potential only recalculates the energies, with no atom moved, and its figures aren't given here.", "The remaining notes are on the crystal's structure and ground state.", "Another structure of this formula, one from Alexandria in space group P2_1/m, lies 12 meV per atom below the crystal."]}, "run_times": {"this_calculation": ["The learned potential PET-OMat, relaxations and nudged elastic bands for an interstitial's hops (65 atoms, at least 4 paths, minima and saddles relaxed again with 257 atoms): 13 min on 16 vCPUs (AMD EPYC)."]}}